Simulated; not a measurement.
{"formula": "In3S4", "space_group": "Fd-3m", "property": "lattice thermal conductivity", "of": {"temperature_K": 600}, "method": {"name": "the phonons' Boltzmann equation with three-phonon, four-phonon and isotope scattering but none by electrons, and wave-like tunnelling between branches, on forces from r²SCAN", "program": "The DFT code, phono3py 4.13 and FourPhonon 1.3, with our own scripts for the force constants", "known_error": "In our tests near 300 K, some in PBEsol, crystals that were too anharmonic for this method or had imaginary modes came out at 0.3 to 4 times the measured value."}, "notes": ["In r²SCAN the crystal has no gap, or one of under 0.1 eV. Heat that electrons carry, which is most of a good metal's, is left out, and so is their scattering of phonons. In our test, InAs, InSb and black phosphorus, whose calculated gaps are under 0.1 eV, came within 13% of their measured conductivities. Cu, TiC and θ-TaN came within 15% of the lattice's part in published calculations that have that scattering, but W was 4 times as high. Al was about 2 to 3.5 times as high as published even without it. TiN, HfN, TaC and NbC, which were checked for their high values, were 4 to 9 times as high as published lattice parts.", "The supercells' electrons are smeared by 0.2 eV, which weakens any anomaly that comes from the Fermi surface.", "Wavevectors q are in the reciprocal axes of the conventional cell.", "The remaining notes are on the crystal's structure and ground state.", "A real form can lie above another if it is made at high pressure or temperature. DFT can also misrank two forms, as r²SCAN puts rutile above anatase, and hcp Co above bcc."], "caution": "Some of these results are doubtful; see the notes after them.", "structure": {"origin_choice": 2, "cell": {"a": 11.052}, "sites": [["In", "8a", 0.125, 0.125, 0.125], ["In", "16d", 0.5, 0.5, 0.5], ["S", "32e", 0.2585, 0.2585, 0.2585]], "relaxed_in": "r²SCAN", "starting_structure": "a calculated one from the Materials Project"}, "values": {"conductivity_W_per_m_K": null}, "ground_state": {"method": "r²SCAN", "program": "dft", "energy_above_hull_meV_per_atom": 74, "magnetic_order": "none"}, "notes_on_the_results": {"notes": ["The conductivity isn't settled, since in displacements as large as thermal motion's at 600 K the cubic forces are 35.6% of the harmonic ones, and we trust force constants of the lattice at rest only up to 30%. The fitted force constants give no imaginary phonon.", "Its phonons' widths are on average 14.5% of their frequencies, where we trust this perturbation theory only up to 8%. The solution itself came to 0.66 W/(m K), as a mean over directions. That and the figures below may be far off, and count as no values. In our tests, crystals that were too anharmonic mostly came out at 0.4 to 0.9 times their measured conductivities, but CuI at 4 times. The force constants were fitted to the forces in 44 randomly displaced supercells, without the long-range forces of Born charges, which need a gap.", "The heat capacity is 1.69 MJ/(m³ K). In displacements as large as classical thermal motion's, the cubic forces are 36% of the harmonic ones. The strongest bonds set that figure, which says little of a loosely held atom. Over all the modes, most of which carry little heat, the phonons' widths are on average 14.5% of their frequencies. Four-phonon collisions make 9% of the scattering of those that carry the heat.", "Half of the heat is carried by phonons below 42 cm⁻¹, and nine tenths below 171, in a spectrum that reaches 298. Half is carried by free paths of over 2.1 nm, in modes that hold 2.0% of the heat capacity. Half is carried by phonons that are faster than 1.5 km/s, and half by those that live longer than 1.3 ps. These medians follow whichever modes still carry the heat, so more scattering can raise them.", "By frequency, in steps of 25 cm⁻¹ from zero, the shares of the heat are 33, 19, 11, 12, 6, 5, 4, 4 and 4%, with 2% above 225. By branch, counted from the lowest at each wavevector, the first 6 carry 19, 17, 15, 0, 3 and 4%, and the other 36 together 41%.", "These are the 8 modes with the largest shares of the heat on this mesh of 729 wavevectors, each with its number of equivalent wavevectors, its frequency, speed and lifetime, and their joint share: branch 3 at q = (1/9, 1/9, 1/9), ×8, 24 cm⁻¹, 4.1 km/s, 5.5 ps, 6.7%; branch 1 at q = (1/9, 1/9, 1/9), ×8, 8 cm⁻¹, 1.5 km/s, 26 ps, 4.0%; branch 2 at q = (1/9, 1/9, 1/9), ×8, 8 cm⁻¹, 1.5 km/s, 26 ps, 4.0%; branch 3 at q = (2/9, 0, 0), ×6, 26 cm⁻¹, 3.7 km/s, 4.5 ps, 3.3%; branch 1 at q = (1/3, 1/9, 1/9), ×24, 17 cm⁻¹, 1.6 km/s, 6.0 ps, 2.5%; branch 2 at q = (1/3, 1/9, 1/9), ×24, 19 cm⁻¹, 1.5 km/s, 6.0 ps, 2.2%; branch 3 at q = (2/9, 2/9, 0), ×12, 38 cm⁻¹, 3.4 km/s, 2.2 ps, 2.2%; branch 2 at q = (2/9, 0, 0), ×6, 12 cm⁻¹, 1.7 km/s, 14 ps, 2.1%. The modes nearest Γ also stand for the longer waves that the mesh misses, so their shares, and those of the lowest frequencies, depend on the mesh.", "It would be 5% higher without four-phonon scattering, the same with one isotope of each element, and the same by relaxation times. Tunnelling between modes gives 50% of it, or 0.33 W/(m K), which is left out of the shares of the heat above. Tunnelling isn't calculated again for any figure in grains, with one isotope or without four-phonon scattering. Our own correction for the longest sound waves, which phono3py's mesh samples poorly, gives 5% of the conductivity. In grains of 100 nm, whose walls scatter every phonon, it is 0.63 W/(m K), or 95% as much.", "At 600 K its phonons are strongly damped. Heat then also shifts their frequencies, which is left out, and can change the value by a third or more.", "A separate calculation of its harmonic spectrum, by frozen waves, found no imaginary mode at its own wavevectors.", "The remaining notes are on the crystal's structure and ground state.", "Another structure of this formula, one from Alexandria in space group R-3m, lies 17 meV per atom below the crystal."]}, "run_times": {"this_property": ["Drawing of randomly displaced supercells: 1 s on 4 vCPUs (AMD EPYC).", "r²SCAN single point, 48 runs: from 16 s (42 atoms, 24 k-points) to 59 s (70 atoms, 36 k-points) on 16 vCPUs (AMD EPYC), summing to 22 min.", "phono3py and FourPhonon, phonon Boltzmann transport with three-phonon scattering and randomly sampled four-phonon processes, after a fit of force constants to given forces (14 atoms, 729 three-phonon q-points): 97 s on 16 vCPUs (AMD EPYC).", "Together these used 6.4 vCPU-hours."]}}